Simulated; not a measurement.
{"what": "Modifying a surface, as before an etch: H replaced by Br, on 4H-SiC(000-1), with one H on each top C atom", "coverage": "3 exchanges in the cell, which is 3.1 per nm², or 1/4 for each (1×1) cell of the unreconstructed face", "series": "The coverage changes, through 1, 3, 6, 9 and 12 in the cell.", "method": "Plane-wave PAW DFT in our DFT code, with a smooth cutoff centred on 570 eV, a Γ-centred 3×3 mesh, a dipole correction, and Gaussian smearing of 0.02 eV, extrapolated to zero. Slabs and gases were relaxed in r²SCAN+rVV10. RPBE, rev-vdW-DF2 and HSE06 are single points on the r²SCAN+rVV10 structures and lattice, and of those only rev-vdW-DF2 has dispersion. The cell keeps the untreated lattice, so a modified layer can be strained. Energies have no zero-point, thermal or spin–orbit terms, and none is a barrier. Each slab's energy had a search for lower electronic states, spin-polarised ones included (a lighter one in HSE06). Each gas is the lowest of a few shapes, in each functional's own lowest spin, which needn't be the measured ground state.", "starting_surface": "C₄₈H₂₄Si₄₈, over 98.3 Å². The slab was cut from the bulk crystal, with 4 bilayers and an H-capped back. The lowest bilayer and its H are held. It ends on a hexagonally stacked bilayer, which is one of this polytype's two sorts of terrace.", "search": "Basin hopping with short anneals, on the learned potentials PET-MAD-XS and PET-MAD-S (1.6), which have no spin, tried 7,742 structures, with the added atoms on the surface, in its bonds and beneath it. The lowest structures at a lower coverage (repeated at other sites) and with other added elements were also tried here, first on a learned potential. The surface's own atoms could move, but none was added or lost beyond the exchange, which fixes only the net composition. A structure didn't count if a molecule had come off (but for a hydride that hydrogen bonds hold), if two like added atoms had bonded, if one lay among the held atoms, or if it stood over 6 Å above the starting top. DFT calculated 7 of them and relaxed 3, with PET-MAD-S choosing the optimiser's steps. The lowest in this cell needn't be the real surface's form, nor one that it can reach.", "known_errors": "This kind's check against measurements passed for structures, and missed for energies and levels. In r²SCAN+rVV10, 25 bond lengths of adatoms on metals, Si and Ge were off by a mean 1.3% (0.03 Å), and the commonest site was right in all 30 layers, though for I on Ni(100) the lowest structure was a rebuilt one, and not the measured overlayer. It overbound H, O, Cl and I on metals by a mean 12% of the bond to the free atom (0.41 eV in 14 cases, against a mark of 8%), and by 28% in the four with a halogen. On those 14, rev-vdW-DF2 erred by 12% and RPBE by 5%. They take the lowest calculated coverage, which can be below the measured one. In r²SCAN+rVV10, eight changes of a work function, ionisation energy or electron affinity were off by a mean 38% (0.51 eV, against a mark of 25%), and 11 of 12 measured signs were right. The largest error was 87% (2.6 eV), for O on diamond, where the search found a rebuilt layer that the real surface needn't have. No binding energy was checked on a semiconductor. Against nine measured enthalpies of reactions among main-group gases, the bare electronic energies were off by a mean 2% (0.16 eV) in r²SCAN+rVV10, 8% in RPBE, 5% in rev-vdW-DF2 and 2% in HSE06. Against four of tungsten's fluorides, which also lack spin–orbit coupling, r²SCAN+rVV10 overbound by a mean 7% (0.9 eV). Removal energies haven't been checked against measurements, and aren't etch rates. They can jump by several eV between coverages, with how well the hole heals. Of about 1,600 whose remaining atoms another calculation also reached, a fifth were over 10% lower with the rest in its lowest known form. RPBE's removal energies can be far below the others'. In one test each on Si, TiN and HfO₂, relaxing the slabs in RPBE at its own volume raised them by 1, 5 and 19% (up to 0.65 eV), which closed under a fifth of that difference. A second search, twice as hard and from another seed, ended over 0.05 eV a cell above or below the first in 3 of 78 plain overlayers, and in 33 of 76 rebuilt layers. Those 33 differed by a median 3% of the mean reaction energy (0.04 eV), and four by over 10%. On the same structures and one k-point, VASP differed from our DFT code by a mean 0.7% in both 173 reaction energies (0.01 eV) and 100 removal energies (0.03 eV).", "lowest_structure_in_r²SCAN+rVV10": "The added atoms lie on the surface, and break none of its back bonds.", "reaction_energies_eV (negative is downhill)": [{"reaction": "H(surface) + HBr(g) → Br(surface) + H₂(g)", "mean_from_the_starting_surface": {"r²SCAN+rVV10": 0.51, "RPBE": 0.85, "rev-vdW-DF2": 0.42, "HSE06": 0.81}, "methods_on_its_sign": "they agree", "mean_from_1_to_3_in_the_cell": {"r²SCAN+rVV10": 0.52, "RPBE": 0.87, "rev-vdW-DF2": 0.43, "HSE06": 0.84}}, {"reaction": "H(surface) + 1/2 Br₂(g) → Br(surface) + 1/2 H₂(g)", "mean_from_the_starting_surface": {"r²SCAN+rVV10": -0.02, "RPBE": 0.38, "rev-vdW-DF2": -0.03, "HSE06": 0.27}, "methods_on_its_sign": "too near zero to tell"}], "taking_off_an_atom": {"about": "The energy to take one atom of the surface into the gas, alone or with ligands from within 5 Å. PET-MAD-S ranked up to 12 unlike atoms that have enough within that reach, mostly with only their own and the nearest others, and DFT relaxed what the easiest of those left behind. That had no further search, so each value is an upper bound on its reaction's energy in this cell. A lone atom was taken from a modified site. Bonds and moves are net changes, since a like atom can drop into the hole. Only these products were tried.", "from_the_starting_surface": [{"leaves_as": "Si(g)", "its_unpaired_electrons_in_r²SCAN+rVV10": 2, "energy_eV": {"r²SCAN+rVV10": 12.43, "RPBE": 11.65, "rev-vdW-DF2": 12.36, "HSE06": 12.65}, "methods_on_the_sign": "they agree", "bonds_cut": {"C–Si": 4}, "atoms_tried": 1, "largest_move_of_the_rest_Å": 0.59, "with_the_rest_in_its_lowest_known_form": {"about": "Another calculation reached a lower structure of the remaining atoms, by taking SiH₄ off the surface with added H (4 in the cell). Getting there from this one may take several hops, which weren't calculated.", "energy_eV": {"r²SCAN+rVV10": 11.87, "RPBE": 10.19, "rev-vdW-DF2": 10.94, "HSE06": 11.71}}}]}, "the_modified_layer": {"about": "All in r²SCAN+rVV10, as means over each group. For the surface's own atoms, two numbers are the values before and after the modification. Bonds are judged by distance. A back bond joins two of the starting surface's atoms, other than H and terminal groups, and counts as broken once it's 25% longer or another atom has gone into it. ICOHP (more negative for a stronger covalent bond, and not a bond energy) and the bond order ICOBI come from our DFT code's own, still provisional projection, and compare only between bonds of the same elements. Bader's charges are left out where their basins are in doubt. Löwdin's depend on the projection, and show only trends.", "added_atoms": [{"atoms": "3 Br, bonded to 1 C", "height_over_those_Å": 2.0, "Bader_charge_e": -0.19, "Löwdin_charge_e": -0.04, "Br–C": {"length_Å": 1.997, "ICOHP_eV": -5.77, "ICOBI": 0.91}}], "lowest_and_highest_added_atom_over_the_starting_top_Å": [0.86, 0.86], "mean_distance_to_the_nearest_like_added_atom_Å": {"Br": 5.33}, "the_surface's_atoms": [{"atoms": "3 C, bonded to 1 Br of the added atoms", "rise_Å": -0.03, "Bader_charge_e": [-2.19, -2.07], "change_of_Löwdin_charge_e": 0.2, "back_bonds_an_atom": {"before": 3.0, "kept": 3.0}, "kept_back_bonds": {"to": "Si", "length_Å": [1.873, 1.883], "ICOHP_eV": [-7.27, -7.24], "ICOBI": [0.843, 0.823]}}], "broken_back_bonds_in_the_cell": 0}, "levels_eV": {"about": "The edges are the highest filled and lowest empty levels on the mesh, from the vacuum over the top face. The whole slab's are often states of its untreated back, so the upper half's take only levels with a third or more of their weight above about the starting slab's middle, and can jump by 1 eV or more as a level crosses that share. They are a thin slab's, which may be surface states, and aren't the bulk's ionisation energy or electron affinity.", "edges": {"r²SCAN+rVV10": {"before": {"whole_slab": [-4.09, -1.16], "upper_half": [-4.09, -1.16]}, "after": {"whole_slab": [-5.28, -2.47], "upper_half": [-5.28, -2.47]}}, "HSE06": {"before": {"whole_slab": [-4.46, -0.96], "upper_half": [-4.46, -0.96]}, "after": {"whole_slab": [-5.65, -2.24], "upper_half": [-5.65, -2.24]}}}, "rise_of_the_vacuum_level_over_the_held_atoms'_potential": {"r²SCAN+rVV10": 1.18, "RPBE": 1.12, "rev-vdW-DF2": 1.09, "HSE06": 1.18}}, "other_structures": {"others_that_r²SCAN+rVV10_relaxed_to_within_0.01_to_0.2_eV_a_cell": 1}, "structure": {"about": "Relaxed in r²SCAN+rVV10, in Cartesian Å, and without its 72 deepest atoms.", "cell": [[10.652, 0.0, 0.0], [-5.326, 9.225, 0.0], [0.0, 0.0, 30.0]], "added": ["Br 5.33 9.22 13.61", "Br 5.32 0.00 13.61", "Br 2.66 4.61 13.61"], "others": ["H 2.66 1.54 12.74", "H 2.66 7.69 12.74", "H 0.00 6.15 12.74", "H 0.00 3.07 12.74", "H 5.32 6.15 12.74", "H 7.99 1.53 12.74", "H 5.32 3.08 12.74", "H -2.66 7.69 12.74", "H 7.99 4.61 12.74", "C 2.66 1.54 11.64", "C 2.66 7.69 11.64", "C 0.00 3.08 11.64", "C 0.00 6.15 11.64", "C 5.33 3.08 11.64", "C 5.33 6.15 11.64", "C 7.99 1.54 11.64", "C -2.66 7.68 11.64", "C 7.99 4.61 11.64", "C 5.33 9.22 11.61", "C 2.66 4.61 11.61", "C 5.33 0.00 11.61", "Si -0.89 4.61 11.05", "Si 7.10 3.08 11.05", "Si 7.10 6.15 11.05", "Si 1.76 3.06 11.04", "Si 1.76 6.17 11.04", "Si 4.43 1.56 11.04", "Si 4.43 7.67 11.04", "Si -3.53 9.22 11.04", "Si 7.12 0.00 11.04", "Si -0.90 7.67 11.04", "Si 4.46 4.61 11.04", "Si 9.75 1.55 11.04", "C -0.89 4.61 9.15", "C 7.10 3.08 9.15", "C 7.10 6.15 9.15", "C -3.55 9.22 9.15", "C 1.77 6.15 9.15", "C 4.44 1.54 9.15", "C 7.10 0.00 9.15", "C 1.77 3.08 9.15", "C 4.44 7.69 9.15", "C 4.44 4.61 9.15", "C -0.89 7.69 9.15", "C 9.76 1.54 9.15"]}, "run_times": ["r²SCAN+rVV10 relaxation of the starting surface in our DFT code, with other functionals' single points (120 atoms): 1,054 s on 16 vCPUs (Intel Xeon).", "r²SCAN+rVV10 relaxations of a gas in our DFT code, with other functionals' single points, 4 runs (1 to 2 atoms): 29 to 470 s each on 8 vCPUs (AMD EPYC).", "relaxations with the treatment undone, on the learned potential PET-MAD-S (1.6): 115 s on 16 vCPUs (Intel Xeon).", "r²SCAN+rVV10 relaxations of the surfaces that products leave behind, in our DFT code, with other functionals' single points (119 atoms): 2,658 s on 16 vCPUs (Intel Xeon).", "HSE06 single points in our DFT code, from r²SCAN+rVV10's states, 2 runs (120 atoms): 42 to 54 s each on one H100.", "basin hopping on the learned potentials PET-MAD-XS and PET-MAD-S (1.6), 2 runs (120 atoms): 1,206 to 1,508 s each on 16 vCPUs (AMD EPYC, Intel Xeon).", "r²SCAN+rVV10 relaxations of a coverage's candidates in our DFT code, with other functionals' single points (120 atoms): 736 s on 16 vCPUs (AMD EPYC).", "relaxations with a learned potential, and not DFT, 2 runs (120 atoms): 1 s each on one shared H100.", "a look for atoms to remove, on the learned potential PET-MAD-S (1.6): 1 s on 16 vCPUs (Intel Xeon 6975P-C)."]}